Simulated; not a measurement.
{"reaction": "Ga(OMe)3 → Ga(OMe)2 + OMe", "what": "Loss of OMe from trimethoxogallium as a radical, in the gas", "ligands": {"OMe": "methoxo"}, "about": "Each species is calculated as one uncharged molecule in vacuum, in its lowest form found, whatever its form in a real solid, liquid or vapour. Molecules are chosen to fill series, and some have never been made.", "series": ["Loss of OMe from M(OMe)3 as a radical, in the gas", "Loss of X from GaX3 as a radical, in the gas", "Loss of OMe from Ga(OMe)Z2 as a radical, in the gas", "Loss of OMe from Ga(OMe)ₙMe₃₋ₙ as a radical, in the gas"], "method": {"program": "The DFT code, in Gaussian basis sets, with all electrons and scalar relativity (X2C).", "structures": "Shapes, conformers and spins were searched with the learned potential OrbMol-v2. The lowest few of each spin were then relaxed in PBE0-D3(BJ), which also gave the harmonic vibrations. That used x2c-TZVPPall on C and H, and the energies' basis on other atoms.", "energies": "Single points on those structures, each with a search for lower electronic states, in x2c-TZVPPall (quadruple zeta from K on) with added diffuse functions, and with no counterpoise correction. Open shells are unrestricted, and so is a singlet where that lowers it. Each species has the spin that is lowest in ωB97M-V, which is the main method. ωB97M(2) is a double hybrid.", "CCSD(T)": "On restricted Hartree–Fock orbitals, in x2c-TZVPPall, plus MP2's change on going to x2c-QZVPPall with added diffuse functions. Hf to Hg instead have cc-pwCVTZ-PP and cc-pwCVQZ-PP, with core potentials. The valence is correlated, with any shells just under it, and the rest is frozen. It isn't extrapolated to a complete basis.", "thermal_terms": "An ideal gas at 1 bar, of rigid rotors with PBE0-D3(BJ)'s unscaled harmonic vibrations. The entropy of modes under about 100 cm⁻¹ is damped by Grimme's formula. Only one conformer counts, so entropies and free energies of floppy molecules are rough. All the methods share these terms, and the spin–orbit shift.", "charges_and_bond_orders": "Intrinsic charges and spin populations come from the DFT code's own form of intrinsic atomic orbitals, and bond orders are Wiberg–Mayer indices in similar orbitals.", "spin_orbit_coupling": "Only degenerate radicals' first-order lowering is counted, from their PBE0 orbitals, or for a free atom from the DFT code's built-in PBE atom."}, "check_against_measurements": "This reaction counts as unchecked, as the check had too few cases like it. On 36 measured main-group bond enthalpies (nearly all to H, halogens or alkyls, and none of them to Ga or In), ωB97M-V is off by a mean of 10 kJ/mol (3.1%), and passes the marks that were set beforehand.", "check_of_the_search": "Of 139 random reactions that were searched again, with 2.5 times the effort and other random starts, 0 of 263 species and 2 of 32 saddles came out over 4 kJ/mol lower. The largest fall in a barrier was 41 kJ/mol (13%). The reaction enthalpies moved by a mean of 0.1 kJ/mol (0.04%). That leaves out 1 whose repeat hadn't ended.", "products_less_reactants": {"enthalpy_at_298_K_kJ_per_mol": {"ωB97M-V": 354.0, "PBE0-D3(BJ)": 336.3, "r²SCAN-D4": 329.1, "ωB97M(2)": 366.7, "CCSD(T)": 376.6}, "agreement": "The 5 values agree on its sign. They span 48 kJ/mol, or 13% of ωB97M-V's.", "its_parts_kJ_per_mol": {"ωB97M-V electronic energy": 369.9, "spin–orbit shift": -0.8, "PBE0-D3(BJ) zero-point energy": -17.0, "heating to 298 K": 1.8}, "PBE0-D3(BJ)_entropy_at_298_K_J_per_mol_K": 170, "ωB97M-V_Gibbs_energy_at_1_bar_kJ_per_mol": {"298 K": 303, "500 K": 267, "700 K": 231}, "D3(BJ)_dispersion's_part_of_PBE0's_value_kJ_per_mol": 6.3}, "the_broken_bond_in_PBE0-D3(BJ)": {"ligand": "OMe", "distances_Å": {"Ga–O": 1.76}, "bond_order": 0.84, "relaxed_force_constant_N_per_m": 395, "ligand's_intrinsic_charge_e": -0.42, "ligand's_Bader_charge_e": -0.63, "electronic_energy_to_part_the_unrelaxed_fragments_kJ_per_mol": 366, "their_relaxation_afterwards_kJ_per_mol": {"the rest": -8, "the ligand": -6}}, "ceilings_on_the_rate": {"method": "A rough ceiling, as no path was searched: the equilibrium constant, times the rate at which the two products would rejoin if every collision of hard spheres 5 Å across did so, and at most kT/h. A barrier to rejoining, a change of spin or the need to line up makes the real rate lower, perhaps by powers of ten. It's the forward rate alone, in the high-pressure limit, so a small molecule at a reactor's pressure can be far slower, and a surface far faster. The rates aren't checked against measurements, and an error of 10 kJ/mol changes one 8-fold at 300 °C. The methods share their entropies, whose error can be tenfold too, and isn't in the spread.", "200 °C": {"log10_of_the_rate_per_s": {"ωB97M-V": -20.1, "PBE0-D3(BJ)": -18.2, "r²SCAN-D4": -17.4, "ωB97M(2)": -21.5, "CCSD(T)": -22.6}, "spread_across_methods_in_powers_of_ten": 5.2, "in_ωB97M-V": {"set_by": "the products' parting", "ΔH_kJ_per_mol": 353, "log10_of_the_prefactor_of_exp(−ΔH/RT)_per_s": 18.8}}, "300 °C": {"log10_of_the_rate_per_s": {"ωB97M-V": -13.3, "PBE0-D3(BJ)": -11.7, "r²SCAN-D4": -11.0, "ωB97M(2)": -14.4, "CCSD(T)": -15.3}, "spread_across_methods_in_powers_of_ten": 4.3, "in_ωB97M-V": {"set_by": "the products' parting", "ΔH_kJ_per_mol": 352, "log10_of_the_prefactor_of_exp(−ΔH/RT)_per_s": 18.8}}, "400 °C": {"log10_of_the_rate_per_s": {"ωB97M-V": -8.5, "PBE0-D3(BJ)": -7.1, "r²SCAN-D4": -6.5, "ωB97M(2)": -9.5, "CCSD(T)": -10.2}, "spread_across_methods_in_powers_of_ten": 3.7, "in_ωB97M-V": {"set_by": "the products' parting", "ΔH_kJ_per_mol": 351, "log10_of_the_prefactor_of_exp(−ΔH/RT)_per_s": 18.8}}}, "species": [{"species": "Ga(OMe)3", "name": "trimethoxogallium", "formula": "C3H9GaO3", "spin": "singlet", "starts_relaxed": {"by the learned potential": 32, "by DFT, until clearly higher": 1}, "in_PBE0-D3(BJ)": {"bonds_to_the_centre": [{"ligand": "OMe", "count": 3, "distances_Å": {"Ga–O": 1.76}, "bond_order": 0.84, "relaxed_force_constant_N_per_m": 395, "ligand's_intrinsic_charge_e": -0.42}], "angles_degrees": {"O–Ga–O": [120]}, "centre's_charge_e": {"intrinsic": 1.27, "Bader": 1.88}, "dipole_moment_D": 0.0, "highest_filled_level_eV": -7.85, "orbital_gap_eV": 6.95, "zero_point_energy_kJ_per_mol": 328.5, "entropy_at_298_K_J_per_mol_K": 441, "strongest_harmonic_infrared_bands_[cm⁻¹,km/mol]": [[665, 191], [1113, 666], [1209, 51], [3013, 252], [3086, 185]], "atoms_Å": "Ga 0.000 0.000 0.000; C 0.867 -0.958 -2.456; O 0.198 0.064 -1.748; H 0.190 -1.392 -3.197; H 1.725 -0.533 -2.985; H 1.229 -1.764 -1.810; C -1.374 2.407 0.144; O -0.844 1.298 0.838; H -1.217 2.353 -0.938; H -0.907 3.326 0.512; H -2.450 2.473 0.330; C 0.507 -1.449 2.313; O 0.644 -1.363 0.910; H 1.498 -1.490 2.774; H -0.028 -2.367 2.570; H -0.036 -0.603 2.745"}}, {"species": "Ga(OMe)2", "name": "dimethoxogallium", "formula": "C2H6GaO2", "spin": "doublet", "⟨S²⟩_in_ωB97M-V": 0.755, "starts_relaxed": {"by the learned potential": 32, "by DFT, until clearly higher": 2}, "in_PBE0-D3(BJ)": {"bonds_to_the_centre": [{"ligand": "OMe", "count": 2, "distances_Å": {"Ga–O": 1.791}, "bond_order": 0.92, "relaxed_force_constant_N_per_m": 309, "ligand's_intrinsic_charge_e": -0.4}], "angles_degrees": {"O–Ga–O": [112]}, "centre's_charge_e": {"intrinsic": 0.8, "Bader": 1.19}, "centre's_intrinsic_spin_population": 0.66, "dipole_moment_D": 2.12, "highest_filled_level_eV": -6.27, "orbital_gap_eV": 3.05, "zero_point_energy_kJ_per_mol": 216.0, "entropy_at_298_K_J_per_mol_K": 378, "strongest_harmonic_infrared_bands_[cm⁻¹,km/mol]": [[552, 48], [587, 73], [1115, 407], [3003, 214], [3063, 92]], "atoms_Å": "Ga 0.000 0.000 0.000; C 2.316 -0.580 -1.550; O 1.535 0.355 -0.852; H 1.758 -1.081 -2.349; H 3.148 -0.042 -2.011; H 2.735 -1.347 -0.891; C -1.870 1.519 1.516; O -0.676 1.465 0.778; H -2.745 1.251 0.914; H -1.848 0.870 2.398; H -2.004 2.547 1.860"}}, {"species": "OMe", "name": "methoxyl radical", "formula": "CH3O", "smiles": "C[O]", "spin": "doublet", "⟨S²⟩_in_ωB97M-V": 0.754}], "run_times": ["search over shapes, conformers and spins, with the learned potential OrbMol-v2, 3 runs (5 to 16 atoms): 16 to 97 s each on 4 vCPUs (AMD EPYC).", "PBE0-D3(BJ) relaxations and vibrations, in the DFT code (16 atoms): 135 s on 8 vCPUs (AMD EPYC).", "single points in four functionals, with PBE0's charges and bond orders, in the DFT code (16 atoms): 100 s on 8 vCPUs (AMD EPYC).", "PBE0-D3(BJ) relaxations and vibrations, in the DFT code, 2 runs (5 to 11 atoms): 26 to 215 s each on 4 vCPUs (AMD EPYC).", "single points in four functionals, with PBE0's charges and bond orders, in the DFT code, 2 runs (5 to 11 atoms): 17 to 68 s each on 4 vCPUs (AMD EPYC).", "CCSD(T) in a triple-zeta basis, and MP2 in a quadruple-zeta one, in the DFT code, 2 runs (11 to 16 atoms): 149 to 210 s each on 16 vCPUs (AMD EPYC).", "CCSD(T) in a triple-zeta basis, and MP2 in a quadruple-zeta one, in the DFT code (5 atoms): 16 s on 4 vCPUs (AMD EPYC).", "PBE0-D3(BJ) single points of the two unrelaxed fragments, in the DFT code (11 atoms): 9 s on 4 vCPUs (AMD EPYC)."]}